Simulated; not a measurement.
{"formula": "ScN", "space_group": "Fm-3m", "property": "relaxed structure and ground state", "method": {"name": "revPBE+D3", "program": "dft", "in_general": "The crystal is relaxed with density functional theory in a plane-wave PAW code, using revPBE+D3, with spin. That is revPBE, a GGA functional, with the D3(BJ) correction for dispersion forces. DFT starts from a learned potential's guess (PET-MAD or PET-OMat) where that lies near the starting structure, and from the starting structure too where the guess goes far. A few collinear magnetic orders are tried wherever a moment survives, and the relaxation keeps the starting symmetry unless such an order lowers it. All this is at 0 K, for perfectly ordered crystals, without zero-point energy, spin–orbit coupling or a Hubbard U."}, "structure": {"cell": {"a": 4.457}, "sites": [["Sc", "4a", 0, 0, 0], ["N", "4b", 0.5, 0.5, 0.5]], "relaxed_in": "revPBE+D3", "starting_structure": "a measured one from the Crystallography Open Database", "before_relaxation": {"space_group": "Fm-3m", "cell": {"a": 4.5}, "sites": [["Sc", "4a", 0, 0, 0], ["N", "4b", 0.5, 0.5, 0.5]]}}, "values": {"volume_Å3_per_atom": 11.07, "density_g_per_cm3": 4.42, "formation_energy_eV_per_atom": -2.078, "band_gap_eV": 0.0, "magnetic_order": "none"}, "measured": ["Measured at an unlisted temperature: a = 4.500 Å (Schuster and Bauer, Journal of the Less-Common Metals 109, 345, 1985; COD 1539297). The relaxed volume is 2.8% smaller."], "notes_on_the_results": {"notes": ["Relaxed ScN: space group Fm-3m, 2 atoms in the primitive cell, 11.07 Å³ per atom, 4.42 g/cm³", "Neighbours: Sc has 6 N at 2.23 Å and 12 Sc at 3.15 Å [ScN₆ octahedron]. N has 6 Sc at 2.23 Å.", "Formation energy: −2.078 eV per atom, from hcp Sc (space group P6_3/mmc) and N₂ molecules.", "Magnetism: no moments. No lower state came from starting with parallel spins.", "Band gap (revPBE+D3): none, as the valence and conduction bands overlap, by at least 0.04 eV. The density of states at the Fermi level, averaged over about 0.1 eV, is under 0.02 per eV per atom."]}, "run_times": {"this_calculation": ["revPBE+D3 single point, 4 runs (2 atoms): from 2 s (7×7×7 k-mesh, spin-polarised) to 3 s (13×13×13 k-mesh, spin-polarised, light settings) on 4 vCPUs (AMD EPYC), summing to 10 s.", "revPBE+D3 relaxation, 2 runs (2 atoms): 3 s (16×16×16 k-mesh, 5 steps) and 4 s (21×21×21 k-mesh, 4 steps) on 4 vCPUs (AMD EPYC).", "revPBE+D3 single point with band energies, 3 runs (2 atoms, 2,000 k-points): from 2 s (bands at 5 k-points) to 4 s (bands at 897 k-points) on 4 vCPUs (AMD EPYC), summing to 9 s.", "s-dftd3, D3 dispersion energies at several volumes (2 atoms): 1 s on 4 vCPUs (Intel Xeon).", "Together these used 1.8 vCPU-minutes."]}}